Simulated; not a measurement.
{"formula": "LiLa2OsO6", "space_group": "P2_1/c", "property": "dielectric response", "method": {"name": "r²SCAN finite displacements for the vibrations and the Born charges, by forces and Berry phases, and HSE06 perturbation theory for the electronic permittivity, at 0 K, in its magnetic order and averaged over that order's domains", "program": "dft", "known_error": "In our tests of this method on magnetic insulators in which HSE06 gave a value, most of them with a U, the electronic permittivity was typically 5% from the measured one (12 crystals, whose mean errors reached 10%), and the static one typically 7% (15, many measured at room temperature, whose mean errors reached 21%), but no tested crystal had a moment on a 4d or 5d metal."}, "notes": ["Perturbation theory here doesn't take r²SCAN with spin, so the electronic permittivity is HSE06's, on the same structure.", "The indices and the reflectance, at normal incidence, hold well below the gap and above the vibrations, and the polarisability is by Clausius and Mossotti's relation. A single permittivity is a mean over directions, and the single index and the reflectance follow from the mean electronic permittivity. The principal indices are listed lowest first, and the birefringence is their spread.", "Tensors have x along a and y in the plane of a and b, and a Born tensor is that of the atom at its site's listed position, with a row for each direction of the field. An element's sites are numbered in the structure's order.", "The listed frequencies are harmonic, at Γ and transverse, with each degenerate set given once. Stability away from Γ wasn't calculated.", "The values leave out spin–orbit coupling.", "The remaining notes are on the crystal's structure and ground state.", "With spin–orbit coupling a gap in r²SCAN is usually too narrow, so it needn't be nearer the real one than the gap without.", "The magnetic orders were compared without spin–orbit coupling, which is strong on Os, and can change which is lowest.", "r²SCAN can choose the wrong magnetic order, or give one to a crystal that really has none."], "caution": "Some of these results are doubtful; see the notes after them.", "values": {"static_permittivity": 22.9, "electronic_permittivity": 4.75, "ionic_permittivity": 18.2, "refractive_index": 2.18, "principal_refractive_indices": [2.155, 2.188, 2.196], "birefringence": 0.041, "reflectance_below_the_gap": 0.138, "electronic_polarisability_Å3_per_formula_unit": 16.5, "static_permittivity_tensor": [[23.8, 0, 0.2], [0, 23.0, 0], [0.2, 0, 21.9]], "electronic_permittivity_tensor": [[4.78, 0, 0.07], [0, 4.79, 0], [0.07, 0, 4.69]], "born_charges_e": [{"site": "Li", "mean": 1.44, "tensor": [[1.42, 0.12, -0.15], [-0.1, 1.46, 0.03], [0.14, 0.04, 1.44]]}, {"site": "La", "mean": 4.3, "tensor": [[4.44, 0.32, 0.32], [0.23, 4.29, 0.13], [-0.2, 0.46, 4.17]]}, {"site": "Os", "mean": 4.9, "tensor": [[5.03, -0.11, -0.4], [0.55, 4.76, -0.14], [0.57, 0.23, 4.9]]}, {"site": "O1", "mean": -2.46, "tensor": [[-3.04, 0.34, -0.31], [0.34, -2.16, 0.25], [-0.41, 0.11, -2.18]]}, {"site": "O2", "mean": -2.51, "tensor": [[-2.15, -0.43, -0.38], [-0.43, -3.19, -0.61], [-0.4, -0.54, -2.18]]}, {"site": "O3", "mean": -2.5, "tensor": [[-2.46, 0.26, 0.65], [0.24, -2.05, 0.27], [0.65, 0.26, -2.99]]}], "infrared_active_frequencies_cm-1": [72, 98, 99, 137, 137, 138, 150, 158, 164, 275, 279, 286, 292, 295, 305, 309, 314, 319, 322, 339, 355, 359, 360, 370, 382, 429, 431, 552, 554, 563, 569, 571, 613], "permittivity_that_each_adds": [0.28, 0.0, 0.13, 2.05, 3.01, 2.45, 0.46, 1.1, 0.52, 0.0, 0.04, 0.13, 0.72, 0.51, 0.77, 0.04, 0.81, 0.58, 0.83, 0.18, 0.82, 1.08, 0.23, 0.13, 0.3, 0.03, 0.02, 0.05, 0.3, 0.31, 0.0, 0.25, 0.01], "other_optical_frequencies_cm-1": [89, 95, 128, 134, 142, 159, 173, 190, 199, 239, 278, 280, 327, 366, 389, 394, 397, 458, 565, 574, 577, 638, 695, 709], "highest_polar_longitudinal_frequency_cm-1": 684}, "structure": {"cell": {"a": 5.562, "b": 5.674, "c": 9.628, "beta": 125.14}, "sites": [["Li", "2a", 0, 0, 0], ["La", "4e", 0.2396, 0.0479, 0.7489], ["Os", "2d", 0.5, 0, 0.5], ["O", "4e", 0.1745, 0.1979, 0.4578], ["O", "4e", 0.2596, 0.7179, 0.455], ["O", "4e", 0.3399, 0.0208, 0.2578]], "relaxed_in": "r²SCAN", "starting_structure": "a calculated one from the Materials Project"}, "ground_state": {"method": "r²SCAN", "program": "dft", "energy_above_hull_meV_per_atom": 0, "magnetic_order": "antiferromagnetic"}, "notes_on_the_results": {"notes": ["Of the 18.2 that the ions add to the mean permittivity, 3.01 comes from the vibration at 137 cm⁻¹ (kinetic energy 49% La, 38% Os and 12% O), 2.45 from that at 138 cm⁻¹ (43% La, 41% Os and 15% O) and 2.05 from that at 137 cm⁻¹ (51% Os, 36% La and 13% O). The lowest vibration that adds 0.1 or more is at 72 cm⁻¹ (72% La and 19% Os), and adds 0.28. The polar vibrations' mean frequency, weighted by what each adds and taken over inverse squares, is 171 cm⁻¹.", "The lowest optical vibration's kinetic energy is 72% La and 19% Os, and the highest one's 100% O.", "Where the gap without exact exchange is narrow or closed, as it is here, HSE06's electronic permittivity can be far off.", "The structure's symmetry forbids piezoelectricity.", "For comparison, the crystal was relaxed again and calculated wholly in PBEsol, with a U of 2.5 eV on Os. Its volume there is 1.6% smaller. Its gap on the k-mesh is then 1.17 eV. That gives a mean electronic permittivity of 5.86 and a static one of 23.4, with the lowest vibration at 72 cm⁻¹. That relaxation, and any run in PBEsol with phonons or Berry phases, count in this record's times, but not in its values.", "The remaining notes are on the crystal's structure and ground state.", "The ground state's band edges weren't searched for again with spin–orbit coupling, so its gap with that may be too wide.", "Without a U, the gap in r²SCAN of a compound with moments on an open d shell can be several times too narrow."]}, "run_times": {"this_property": ["r²SCAN finite-difference Γ-point phonons with their ground state (40 atoms, 48 k-points, spin-polarised): 37 min on 16 vCPUs (AMD EPYC).", "r²SCAN single point with Berry-phase polarisation, 61 runs (40 atoms, 5×5×5 k-mesh, spin-polarised): 41 s to 3.1 min each on 16 vCPUs (AMD EPYC), summing to 2.3 h.", "HSE06 single point (40 atoms, 16 k-points, spin-polarised): 99 s on 16 vCPUs (AMD EPYC).", "HSE06 DFPT permittivity and Born charges with their ground state (40 atoms, 16 k-points, further k-points of its own for the field's response, spin-polarised): 17 min on 32 vCPUs (AMD EPYC).", "PBEsol+U single point, 2 runs (40 atoms, spin-polarised): 31 s (16 k-points) and 98 s (90 k-points) on 4 vCPUs.", "PBEsol+U relaxation (40 atoms, 16 k-points, spin-polarised, 6 steps): 14 s on 16 vCPUs (AMD EPYC).", "PBEsol+U single point with band energies, 2 runs (40 atoms, 90 k-points, spin-polarised): 55 s (bands at 34 k-points) and 62 s (bands at 89 k-points) on 16 vCPUs (AMD EPYC).", "PBEsol+U single point with band energies (40 atoms, 90 k-points, bands at 15 k-points, spin-polarised): 1.9 min on 4 vCPUs (Intel Xeon 6975P-C).", "PBEsol+U DFPT Γ-point phonons, permittivity and Born charges with their ground state (40 atoms, 48 k-points, further k-points of its own for the field's response, spin-polarised): 51 min on 16 vCPUs (AMD EPYC).", "Together these used 70 vCPU-hours."]}}